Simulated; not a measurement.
{"property": "XPS core-level shifts at a defect", "host": "crystalline InGaZnO₄, with Ga and Zn ordered in rows", "formula": "InGaZnO4", "space_group": "P2/m", "defect": "a vacancy of O", "symbol": "v_O(+2)", "charge": 2, "series": ["Core-level shifts of the host's atoms around native defects in crystalline InGaZnO₄, with Ga and Zn ordered in rows"], "method": "Every value is calculated by DFT, and not measured, in the plane-wave PAW program VASP 6.6.1. The cell has 168 sites, on a lattice from r²SCAN in our DFT code, with one mean-value k-point, a cutoff of 410 eV, a finer grid for the density than usual and the PAW files Ga_d_GW, In_d, O and Zn. The start is the lowest state of this charge in an earlier search of many sites, shapes and spins, in r²SCAN and HSE06. Its relaxation is in the meta-GGA r²SCAN, as a closed shell. That state's bonds, charges and core levels are used to choose at most three atoms, within 5.5 Å of the defect. On that structure, r²SCAN, the screened hybrid HSE06 and the GGA PBEsol give each one's binding energy as the difference of two total energies (ΔSCF), without and with a whole core hole. Its electron leaves the cell, the valence electrons relax, and the atoms and the other core electrons are held. The hole has no spin, and there is no spin–orbit coupling. Such an energy holds a constant of the PAW file, so only its shift is given, from a reference in the same supercell. Our own code aligns each cell with the perfect one by its far atoms' core levels, and takes out the potential of a charged defect's images, as Kumagai and Oba's point charges (Phys. Rev. B 89, 195205) in the crystal's calculated static permittivity. Bader charges are from critic2, with the smooth valence density summed in the whole density's basins, so they can differ from all-electron ones. The warm-ups start from neutral atoms' density, which in a charged cell draws a harmless warning from VASP's mixer (BRMIX).", "definitions": "A positive shift is to a higher binding energy. It's that between two peaks of one sample, with one Fermi level, in the limit of few defects. A defect that moves the Fermi level also moves all the peaks together, which isn't counted. A charged defect's own potential is counted, with no screening by free carriers or by a nearby defect of the other sign. The initial-state part is from the Kohn–Sham core level in the ground state, and the screening part is the rest, which is negative where the electrons screen the hole better than at the reference. The final state is the one that an SCF with a closed shell reached, and there are no satellites, widths or intensities. Few atoms lie beside a dilute defect, so a shift doesn't show that its peak could be seen. A small v is a vacancy.", "lab_check": "This method missed its lab check, whose mark was a mean miss of 25%. On 36 shifts of a host's atom with one or two known bonds changed, r²SCAN's mean miss was 0.63 eV, or 56% of the measured shifts' mean size (59% in HSE06 and 52% in PBEsol). Of the 34 that were measured at 0.3 eV or more, it gave 33 the right sign and 1 almost no shift, but it gave the smaller shift of Si–H in silicon the wrong sign. All are lines of O, C, Si, Ge or As, so no metal's line was checked, and none was measured at a lone defect in a bulk crystal. They are of the same bond at a surface, at an interface or in a film, where its strain, screening and charge differ. Our shift was too large in 13 of the 14 where our defect was charged (mostly O–H), and too small in 15 of the 22 where it was neutral. On 6 shifts between two forms of a guest, mostly in heavily doped or implanted samples, r²SCAN's mean miss was 2.55 eV (89%), with every sign right. Most of that miss is from two shifts in SiO₂ between forms of opposite charge, which it made about 2.5 times too large.", "known_error": "In our tests in r²SCAN, a cell about twice as large moved 35 shifts at 16 charged defects by a mean 0.02 eV (1.5% of their mean size) and at most 0.08, and 12 shifts at 6 neutral ones by a mean 0.04 eV (6%) and at most 0.15, at a deep defect in silicon. A cutoff of 600 eV with harder PAW files for the light elements moved 20 shifts by a mean 0.01 eV (0.7%). Like atoms' core levels in the perfect cells differ by up to 0.04 eV, and mostly by under 0.01, so a shift of under 0.1 eV means little. Searching 61 defects again, with three times the random moves, found a lower state at 7 of their 183 stable charges (4%).", "lines": [{"line": "In 3d", "atom": "In4", "which": "the In whose bonds the defect changes most, or one of several such, which is on or near a site of its own, 2.4 Å from the nearest part of the defect", "neighbours_in_r²SCAN": "5 O at 2.10 to 2.21 Å", "Bader_charge_in_r²SCAN_e": 1.87, "against": "the line of In on the same kind of site in the perfect crystal", "shift_eV": {"r²SCAN": 0.93, "HSE06": 0.99, "PBEsol": 0.9}, "shift_from_the_mean_line_of_all_its_sites_eV": {"r²SCAN": 0.96, "HSE06": 1.01, "PBEsol": 0.92}, "agreement_between_methods": "The three methods agree on the sign. They span 0.09 eV, or 10% of their mean size.", "parts_in_r²SCAN_eV": {"initial_state": 1.0, "screening": -0.07}, "alignment_and_images_included_in_r²SCAN_eV": 0.48, "reference_sites_in_r²SCAN": [{"share": 0.5, "neighbours": "6 O at 2.17 to 2.23 Å", "Bader_charge_e": 1.94, "shift_from_the_mean_eV": -0.03}, {"is_this_atom's": true, "share": 0.5, "neighbours": "6 O at 2.15 to 2.21 Å", "Bader_charge_e": 1.94, "shift_from_the_mean_eV": 0.03}]}, {"line": "O 1s", "atom": "O17", "which": "the O whose bonds the defect changes most, or one of several such, which is on or near a site of its own, 4.1 Å from the nearest part of the defect", "neighbours_in_r²SCAN": "2 Ga at 1.89 to 1.90 Å and 2 Zn at 2.06 Å", "Bader_charge_in_r²SCAN_e": -1.3, "against": "the line of O on the same kind of site in the perfect crystal", "shift_eV": {"r²SCAN": 1.5, "HSE06": 1.55, "PBEsol": 1.42}, "shift_from_the_mean_line_of_all_its_sites_eV": {"r²SCAN": 1.58, "HSE06": 1.62, "PBEsol": 1.52}, "agreement_between_methods": "The three methods agree on the sign. They span 0.13 eV, or 9% of their mean size.", "parts_in_r²SCAN_eV": {"initial_state": 1.47, "screening": 0.03}, "alignment_and_images_included_in_r²SCAN_eV": 0.47, "reference_sites_in_r²SCAN": [{"is_this_atom's": true, "share": 0.25, "neighbours": "2 Ga at 1.88 to 2.15 Å and 2 Zn at 1.97 to 1.98 Å", "Bader_charge_e": -1.3, "shift_from_the_mean_eV": 0.07}, {"share": 0.25, "neighbours": "2 Ga at 1.89 to 1.90 Å and 2 Zn at 1.99 to 2.34 Å", "Bader_charge_e": -1.3, "shift_from_the_mean_eV": 0.27}, {"share": 0.25, "neighbours": "1 Zn at 1.98 Å and 3 In at 2.15 to 2.17 Å", "Bader_charge_e": -1.28, "shift_from_the_mean_eV": -0.24}, {"share": 0.25, "neighbours": "1 Ga at 1.94 Å and 3 In at 2.21 to 2.23 Å", "Bader_charge_e": -1.3, "shift_from_the_mean_eV": -0.1}]}, {"line": "Ga 2p", "atom": "Ga18", "which": "of the Ga at and around the defect, the one with the largest initial-state shift, which is on or near a site of its own, 5.1 Å from the nearest part of the defect", "neighbours_in_r²SCAN": "4 O at 1.83 to 1.89 Å", "Bader_charge_in_r²SCAN_e": 1.89, "against": "the line of Ga in the perfect crystal", "shift_eV": {"r²SCAN": 0.86, "HSE06": 0.88, "PBEsol": 0.84}, "agreement_between_methods": "The three methods agree on the sign. They span 0.04 eV, or 5% of their mean size.", "parts_in_r²SCAN_eV": {"initial_state": 0.88, "screening": -0.02}, "alignment_and_images_included_in_r²SCAN_eV": 0.44, "reference_sites_in_r²SCAN": [{"neighbours": "5 O at 1.88 to 2.15 Å", "Bader_charge_e": 1.93}]}], "structure_in_r²SCAN": {"shape": "A 4-fold site of O is empty. The empty site of O is of kind 4 of 4, which has 1 Ga at 1.94 Å and 3 In at 2.21 to 2.23 Å in the perfect crystal.", "largest_force_eV_per_Å": 0.05, "triplet_above_the_closed_shell_at_this_structure_and_k_point_eV": 2.38, "nearest_and_most_shifted_atoms": {"columns": "atom, x, y and z (Å from the defect's middle), Bader charge (e), and initial-state shift (eV; Ga 2p, In 3d and O 1s) from its own site in the perfect crystal, or for one of the defect's own atoms from its reference", "rows": ["Ga1 -0.008 -0.010 2.239 +1.86 +0.79", "O2 -1.455 -0.848 1.527 -1.29 +0.80", "In3 -1.804 -1.046 -1.048 +1.91 +0.88", "In4 1.786 -1.026 -1.287 +1.87 +1.00", "In5 0.010 2.068 -1.313 +1.88 +0.99", "O6 -0.015 1.811 1.984 -1.30 +0.76", "O7 -1.560 0.864 -2.015 -1.26 +0.94", "O8 -0.028 -1.794 -2.010 -1.26 +1.00", "O9 1.567 -0.932 2.005 -1.30 +0.75", "O10 1.622 0.931 -2.194 -1.28 +0.89", "O11 3.266 -0.022 -0.137 -1.26 +0.63", "O12 -1.623 2.859 -0.052 -1.29 +0.57", "O13 1.620 2.861 -0.151 -1.27 +0.65", "O14 1.665 -2.839 -0.035 -1.29 +0.56", "O15 -3.439 -0.005 -0.166 -1.26 +0.44", "O16 -1.730 -2.987 -0.158 -1.26 +0.44", "O17 -0.096 -0.060 4.139 -1.30 +1.47", "Ga18 -1.660 -0.963 4.679 +1.89 +0.88", "O19 -3.147 -0.027 4.082 -1.29 +0.92", "O20 -1.589 -2.723 4.098 -1.29 +0.90"]}, "primitive_cell_Å": ["6.6346 0.0248 0.0275", "-1.6479 2.8543 0.0000", "1.6985 0.9806 8.6074"], "supercell_matrix": [[-2, -3, 1], [0, 3, -1], [-1, -3, -1]], "nearest_image_Å": 13.2}, "run_times": ["r²SCAN relaxation in VASP, with core levels and a triplet's single point (167 atoms): 5,440 s on 16 vCPUs (AMD EPYC).", "r²SCAN relaxation of the perfect cell in VASP, with core levels (168 atoms): 1,183 s on 16 vCPUs (AMD EPYC).", "r²SCAN single point in VASP, and its Bader charges in critic2, 2 runs (167 to 168 atoms): 760 to 1,003 s each on 16 vCPUs (AMD EPYC).", "r²SCAN single points without a core hole and with each, in VASP, from a semilocal warm-up, 4 runs (167 to 168 atoms): 829 to 4,280 s each on 16 vCPUs (AMD EPYC, Intel Xeon).", "HSE06 single point without a core hole, in VASP, from a semilocal warm-up, 2 runs (167 to 168 atoms): 2,824 to 3,777 s each on 16 vCPUs (AMD EPYC).", "HSE06 single point with a core hole, in VASP, from a semilocal warm-up, 10 runs (167 to 168 atoms): 2,747 to 8,258 s each on 16 vCPUs (AMD EPYC, Intel Xeon).", "PBEsol single points without a core hole and with each, in VASP, from a semilocal warm-up, 4 runs (167 to 168 atoms): 487 to 3,202 s each on 16 vCPUs (AMD EPYC).", "PBEsol single point without a core hole, in VASP, from a semilocal warm-up (168 atoms): 293 s on 16 vCPUs (AMD EPYC)."]}